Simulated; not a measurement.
{"formula": "Sr5In", "space_group": "Cmmm", "property": "relaxed structure and formation energy", "method": {"name": "r²SCAN", "program": "dft", "known_error": "On alloys and other crystals with few anions or none in our tests, it missed measured formation enthalpies by 0.05 eV per atom and volumes by 1.5% on average. Its competing phases and elements may have used any of our builds. Put on one zero, their energies agreed within 0.13 meV per atom in nine of ten, but about one magnetic run in fifty ended in another state."}, "notes": ["A learned potential took the relaxation's first steps, and DFT finished it. No distortion of lower symmetry was looked for, except any that an order of spins or orbitals brings, so the crystal may be unstable against one.", "The hull is built from a list of measured and predicted phases of these elements, in the same method. Most of those were relaxed by a learned potential and then loosely by DFT, which in a few left the potential's cell as it was.", "The states at the Fermi level are averaged over about 0.1 eV.", "A label such as Sr1 counts that element's sites, in the structure's order.", "The formation energy is relative to fcc Sr (ferromagnetic in r²SCAN, unlike the real metal; the moments lower that metal by about 8 meV per Sr atom) and tetragonal In."], "caution": "Some of these results are doubtful; see the notes after them.", "structure": {"cell": {"a": 5.73, "b": 16.19, "c": 5.862}, "sites": [["Sr", "2a", 0, 0, 0], ["Sr", "4i", 0, 0.3459, 0], ["Sr", "4j", 0, 0.1469, 0.5], ["In", "2c", 0.5, 0, 0.5]], "relaxed_in": "r²SCAN", "before_relaxation": {"source": "a calculated one from the Alexandria database", "space_group": "Cmmm", "cell": {"a": 5.806, "b": 15.842, "c": 5.885}, "sites": [["Sr", "2a", 0, 0, 0], ["Sr", "4i", 0, 0.3456, 0], ["Sr", "4j", 0, 0.149, 0.5], ["In", "2c", 0.5, 0, 0.5]]}}, "values": {"formation_energy_eV_per_atom": -0.136, "energy_above_hull_meV_per_atom": 93, "cohesive_energy_eV_per_atom": 2.03, "band_gap_eV": 0.0, "states_at_fermi_level_per_eV_per_atom": 0.49, "unenhanced_sommerfeld_coefficient_mJ_per_K2_per_mol_of_atoms": 1.16, "density_g_per_cm3": 3.38, "volume_Å3_per_atom": 45.32, "magnetic_order": "antiferromagnetic", "kind_of_order_is_decided_in_this_method": true, "net_moment_μB_per_formula_unit": 0.0, "dimensions_of_bonding": 3, "is_polar": false, "nearest_neighbours_Å": {"Sr–In": 3.72, "Sr–Sr": 3.77}, "neighbours": {"Sr1": "8 Sr (4 at 3.77 and 4 at 3.80 Å) and 4 In at 4.10 Å [cuboctahedron]", "Sr2": "10 Sr at 3.80 to 4.36 Å and 2 In at 3.85 Å", "Sr3": "2 In at 3.72 Å and 10 Sr at 3.77 to 4.40 Å", "In": "12 Sr (4 at 3.72, 4 at 3.85 and 4 at 4.10 Å) [cuboctahedron]"}, "lowest_mixture_of_other_formulas": [{"formula": "Sr28In11", "space_group": "Imm2", "share_of_atoms": 0.591, "formation_energy_eV_per_atom": -0.388, "structure_is_from": "the Materials Project"}, {"formula": "Sr", "share_of_atoms": 0.409}], "energy_above_that_mixture_meV_per_atom": 93}, "notes_on_the_results": {"notes": ["Another structure of this formula, one from Alexandria in space group C2/m, lies 49 meV per atom below the crystal. That structure has a formation energy of −0.185 eV per atom and 48.5 Å³ per atom, and is listed with 6 atoms in its primitive cell. On its own mesh of k-points, that structure's gap is zero in r²SCAN.", "Only some starts reach its moments, and DFT often gives such a metal moments that the real one lacks, so this one's may not be real."]}, "run_times": {"relaxation_and_ground_state": ["The learned potential PET-MAD, first guess at the structure, which DFT may not use (6 atoms): 7 s on 4 vCPUs (AMD EPYC).", "r²SCAN single point, 9 runs (6 atoms): from 8 s (144 k-points, light settings) to 74 s (144 k-points, spin-polarised, light settings) on 4 vCPUs (Intel Xeon), summing to 5.3 min.", "r²SCAN single point (12 atoms, 72 k-points, spin-polarised, light settings): 19 s on 16 vCPUs (Intel Xeon).", "r²SCAN relaxation, 6 runs: from 19 s (6 atoms, 160 k-points, 5 steps) to 58 s (12 atoms, 210 k-points, spin-polarised, 3 steps) on 16 vCPUs (Intel Xeon), summing to 3.7 min.", "r²SCAN single point with band energies (12 atoms, 210 k-points, bands at 102 k-points, spin-polarised): 67 s on 16 vCPUs (Intel Xeon).", "Together these used 1.7 vCPU-hours."]}}